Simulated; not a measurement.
{"formula": "LaMgZn", "space_group": "P-62m", "property": "relaxed structure and formation energy", "method": {"name": "r²SCAN", "program": "dft", "known_error": "On alloys and other crystals with few anions or none in our tests, it missed measured formation enthalpies by 0.05 eV per atom and volumes by 1.5% on average. Its competing phases and elements may have used any of our builds. Put on one zero, their energies agreed within 0.13 meV per atom in nine of ten, but about one magnetic run in fifty ended in another state."}, "notes": ["The hull is built from a list of measured and predicted phases of these elements, in the same method. Most of those were relaxed by a learned potential and then loosely by DFT, which in a few left the potential's cell as it was.", "The states at the Fermi level are averaged over about 0.1 eV.", "A label such as Zn1 counts that element's sites, in the structure's order.", "The formation energy is relative to double hcp La, hcp Mg and hcp Zn.", "Our list of phases has no other structure of this formula, so none was compared."], "values": {"formation_energy_eV_per_atom": -0.284, "energy_above_hull_meV_per_atom": 0, "cohesive_energy_eV_per_atom": 2.66, "band_gap_eV": 0.0, "states_at_fermi_level_per_eV_per_atom": 0.85, "unenhanced_sommerfeld_coefficient_mJ_per_K2_per_mol_of_atoms": 2.0, "density_g_per_cm3": 5.01, "volume_Å3_per_atom": 25.24, "magnetic_order": "none", "dimensions_of_bonding": 3, "is_polar": false, "nearest_neighbours_Å": {"Mg–Zn": 2.91, "La–Zn": 3.14}, "neighbours": {"La": "5 Zn (1 at 3.14 and 4 at 3.25 Å), 6 Mg (2 at 3.48 and 4 at 3.60 Å) and 4 La at 3.87 Å", "Mg": "4 Zn (2 at 2.91 and 2 at 2.95 Å), 2 Mg at 3.06 Å and 6 La (2 at 3.48 and 4 at 3.60 Å)", "Zn1": "6 Mg at 2.95 Å and 3 La at 3.14 Å", "Zn2": "3 Mg at 2.91 Å and 6 La at 3.25 Å"}, "lowest_mixture_of_other_formulas": [{"formula": "LaMg2", "space_group": "Fd-3m", "share_of_atoms": 0.5, "formation_energy_eV_per_atom": -0.15, "structure_is_from": "the Materials Project"}, {"formula": "LaZn2", "space_group": "Imma", "share_of_atoms": 0.5, "formation_energy_eV_per_atom": -0.4, "structure_is_from": "the Materials Project"}], "energy_above_that_mixture_meV_per_atom": -9}, "structure": {"cell": {"a": 7.46, "c": 4.713}, "sites": [["La", "3f", 0.4207, 0, 0], ["Mg", "3g", 0.7631, 0, 0.5], ["Zn", "1a", 0, 0, 0], ["Zn", "2d", "1/3", "2/3", 0.5]], "relaxed_in": "r²SCAN", "before_relaxation": {"source": "a calculated one from the Open Quantum Materials Database", "space_group": "P-62m", "cell": {"a": 7.439, "c": 4.706}, "sites": [["La", "3f", 0.4186, 0, 0], ["Mg", "3g", 0.7607, 0, 0.5], ["Zn", "1a", 0, 0, 0], ["Zn", "2d", "1/3", "2/3", 0.5]]}}, "notes_on_the_results": {"notes": ["DFT reaches this structure both by itself and after a learned potential has taken the relaxation's first steps. No distortion of lower symmetry was looked for, except any that an order of spins or orbitals brings, so the crystal may be unstable against one.", "No lower state came from starting with parallel or opposed spins."]}, "run_times": {"relaxation_and_ground_state": ["The learned potential PET-MAD, first guess at the structure, which DFT may not use (9 atoms): 16 s on 4 vCPUs (AMD EPYC).", "r²SCAN single point, 10 runs: from 10 s (9 atoms, 200 k-points, light settings) to 51 s (9 atoms, 200 k-points, spin-polarised, light settings) on 4 vCPUs (AMD EPYC), summing to 4.2 min.", "r²SCAN single point, 3 runs (18 atoms, 144 k-points, spin-polarised, light settings): 21 to 36 s each on 16 vCPUs (AMD EPYC), summing to 82 s.", "r²SCAN relaxation, 2 runs (9 atoms, 225 k-points, spin-polarised, 9 steps): 39 to 43 s each on 16 vCPUs (AMD EPYC).", "r²SCAN relaxation, 2 runs (9 atoms): 11 s (200 k-points, 2 steps) and 16 s (96 k-points, 3 steps) on 4 vCPUs (AMD EPYC).", "r²SCAN single point with band energies (9 atoms, 243 k-points, bands at 108 k-points): 13 s on 16 vCPUs (AMD EPYC).", "Together these used 67 vCPU-minutes."]}}